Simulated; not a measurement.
{"formula": "MnPt5Ga", "space_group": "P4/mmm", "property": "optical response and colour of a metal", "method": {"name": "r²SCAN", "program": "dft", "known_error": "In our tests on 21 metals, its reflectance near 633 nm missed the measured one by 4 percentage points in the median, but by 19 to 28 in copper, TiN and AuAl₂, and in an earlier test by 38 in VN."}, "notes": ["The spectrum is that of independent particles, without local fields or spin–orbit coupling. The free electrons' damping isn't calculated, but taken as 0.1 eV. The transitions between bands are smeared by 0.1 eV, and their lifetimes, which would smooth peaks and dips, are left out.", "A reflectance is a flat surface's at normal incidence, and the colour is that of its mirror reflection in daylight. They and ε are means over polarisations. The film is free-standing and has that mean ε, and the sunlight is AM1.5G. The sphere is far smaller than the wavelength, and a value for a range is a mean over photon energy. The dip is the lowest clear local minimum from 390 to 750 nm, and its place is only rough.", "These are the figures of the magnetic order that is given, and can change much with that order. The plasma energy and colour can be far off if the moments are false.", "The lowest plasmon is taken as the first energy at which ε₁ rises through zero with an ε₂ under 2, or under 5 if that zero is sharp. The strongest peak of energy loss can lie far higher. Over 8 eV ε₁ often grazes zero, so the plasmon can be many eV wide, and another zero could have counted. Its energy hasn't been tested against measurement.", "The remaining notes are on the crystal's structure and ground state.", "r²SCAN can give a metal moments that are too large, or that the real one lacks, and can choose the wrong order."], "structure": {"cell": {"a": 3.903, "c": 7.225}, "sites": [["Mn", "1a", 0, 0, 0], ["Pt", "1c", 0.5, 0.5, 0], ["Pt", "4i", 0, 0.5, 0.2735], ["Ga", "1d", 0.5, 0.5, 0.5]], "relaxed_in": "r²SCAN", "starting_structure": "a calculated one from the Alexandria database"}, "values": {"unscreened_plasma_energy_of_free_electrons_eV": 5.45, "least_unscreened_plasma_energy_over_polarisations_eV": 4.91, "polarisation_of_plasmon_and_onset": "across c", "lowest_plasmon_eV": 22.85, "interband_onset_eV": null, "reflectance_percent": {"450 nm": 60, "550 nm": 60, "633 nm": 61, "650 nm": 61}, "permittivity_at_633_nm": {"ε1": -3.5, "ε2": 28}, "dip_in_reflectance": {"wavelength_nm": 520, "reflectance_percent": 59}, "interband_ε2": {"0.5 eV": 57, "0.75 eV": 48, "1 eV": 33, "1.25 eV": 27, "1.5 eV": 26, "2 eV": 27, "3 eV": 17, "5 eV": 5.9}, "plasmonic_quality_−ε1/ε2_at_633_nm": 0.12, "colour_CIELAB": {"L*": 82, "a*": 1, "b*": -1, "C*": 2}, "sunlight_absorbed_by_an_opaque_piece_percent": 36, "daylight_through_a_10_nm_film_percent": 17, "width_of_hyperbolic_range_eV": 0.0, "absorption_of_a_small_sphere_in_water_um2_per_um3": {"400 to 700 nm": 12, "700 to 1350 nm": 4.6}, "mean_interband_ε2_from_800_to_2500_nm": 37}, "ground_state": {"method": "r²SCAN", "program": "dft", "energy_above_hull_meV_per_atom": 70, "magnetic_order": "ferromagnetic"}, "notes_on_the_results": {"notes": ["The free electrons' plasma energy is 5.45 eV (5.7 across c and 4.9 along c). The plasmon is given for light polarised across c, where the crystal conducts best. That polarisation's ε₁ first rises through zero at 8.91 eV, but with an ε₂ of 3.2 that is too damped to count as a plasmon. With such a loss a zero counts only if its width is under a fifth of its energy, and this one's width is 7.76 eV. The lowest zero that is sharp, or has little loss, is the plasmon at 22.85 eV.", "For light polarised across c, the ε₂ of the transitions between bands is already over 1 at 0.3 eV, the lowest energy that is looked at, so no onset is given. A clear window, in which it stays under 1 just above the plasmon, is looked for only where the plasmon lies under 5 eV.", "At 633 nm, depending on the polarisation, it reflects 59% across c and 65% along c, a contrast of 5 points by the unrounded values.", "The absorption of a small sphere of it in water has no strong, clear peak between 0.5 and 5 eV, but rises to 88 μm² per μm³ by 5 eV. The sphere's plasmon needs ε₁ near −3.5 and a small ε₂.", "From 1.26 eV to 1.84 eV, ε₁ is negative for one polarisation and positive for another. But to count as hyperbolic it has to be larger in size than ε₂ in both, and no such range is 0.05 eV wide. Within that stretch it comes nearest at 1.38 eV, where ε is −10 + 28i across c and 8.4 + 22i along c."]}, "run_times": {"this_property": ["r²SCAN single point with independent-particle optics (7 atoms, 784 k-points, 196-point k-mesh for the optics, 127 bands, k·p interpolation between the k-points, spin-polarised): 3.3 min on 4 vCPUs (Intel Xeon)."]}}